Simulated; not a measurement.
{"material": "amorphous Si₀.₈Tm₀.₂O₁.₉ on In₂AsP", "family": "amorphous insulators on silicon, germanium and other cubic channels", "design": {"channel": "In2AsP", "host": "Si", "guest": "Tm", "share": 0.2, "nitrogen": 0}, "what": "one periodic stack of amorphous Si₀.₈Tm₀.₂O₁.₉ and In₂AsP(001), with two interfaces", "formula": "In48Tm12As20O126P20Si48", "method": "A stack is periodic, with two abrupt interfaces on In₂AsP(001), and has no native oxide, interlayer, hydrogen or fixed charge. Both of the channel's faces end in In. The insulator has just enough extra anions to take the electrons of the faces' cut bonds. The channel is an unstrained, ordered cell of eight atoms, and not a random alloy. The insulator was melted and quenched between the faces by the learned potential PET-MAD, with every mass set to 25 u, under restraints that keep the channel whole, its back bonds free of anions, the anions apart and the film unpolarised. Then r²SCAN relaxed it for up to about eight steps at one k-point, with the channel's inner planes held, and lined up the two sides by the potentials at their atoms. The insulator's edges are medians over 6 cells of the glass alone, which PET-MAD quenched and r²SCAN relaxed. They are from PBE0 with 1/ε∞ of exact exchange, in one snapshot of PET-MAD's zero-point and 300 K vibrations. The channel's edges are HSE06's at r²SCAN's lattice, with the valence edge raised as spin–orbit coupling raises r²SCAN's. The code is our DFT code, but for the channel's lattice and spin–orbit shift and the glass's ε∞, which are VASP's.", "check_against_measurements": {"summary": "This method failed its check, against internal photoemission from one group on 12 channels and photoemission from seven groups on silicon. Between channels, a change in the insulator's conduction edge over the channel's valence edge was 0.68 eV off (root mean square), where 0.5 was allowed and predicting no change gives 0.70. A change of insulator was 0.69 eV off for electrons, against 0.64, and 0.87 for holes, against 0.92. Without silica, both were about twice as far off as predicting no change. Against internal photoemission, the conduction edges of insulators other than silica lay 0.5 eV too low on silicon, on average, and 0.5 eV too high on germanium. Barriers for holes were 0.7 eV too high on average, and Al₂O₃'s and HfO₂'s on silicon 0.9 to 2.3 eV too high. Nine of the alloy channels weren't compared, SiGe among them. The channel's gap, which the barrier for electrons subtracts, is unchecked, as are the density, the permittivity and the bonds.", "properties": {}}, "known_limit": "Where our DFT code holds a lanthanide's 4f shell in the core, it uses pslibrary's PAW files with an added f projector. That projector was set by agreement with VASP, so a repeat in VASP isn't wholly independent.", "caveats": ["The potential feels no long-range field, and it sets where the ions near the interface end up, and so the interface's dipole. Melting eight pairs again in r²SCAN moved their mean barriers by up to 0.7 eV, and the standard errors leave that out.", "A stack has a gap if r²SCAN gives it over 0.3 eV at its one k-point. The others are averaged in, and the mean is unsound if they are the majority.", "The learned potential treated Tm as Lu. DFT has Tm with its 4f shell in the core, so the edges leave out any 4f levels.", "By our own rule, a cell is partly crystallised if its cations' strongest Bragg peak is over half a perfect crystal's. Glassy ones have 0.15 to 0.4 of it, and some lie between.", "The hybrid's gaps of these glasses can miss those of real films by about 2 eV either way. Silica's is 9.9 eV against a measured 8.9 (Afanas'ev and Stesmans, 2000)."], "this_stack": {"electron_barrier_ev": 5.043, "hole_barrier_ev": 2.62, "r2scan_gap_at_one_k_point_ev": 1.274}, "mean_of_all_stacks": {"electron_barrier_ev": 4.36, "hole_barrier_ev": 3.303, "percent_with_a_gap": 100.0}, "partly_crystallised": false, "strongest_bragg_peak_of_the_cations": 0.192, "mean_atom_of_the_channel_faces": {"bonds_to_insulator_anions": 2.25, "bonds_to_insulator_cations": 0.125, "bonds_along_the_face": 0.0, "share_with_under_four_bonds": 0.0}, "largest_force_left_ev_angstrom": 0.064, "quench_ps": 13.8, "structure_from_learned_potential": {"lattice_angstrom": [[12.012, 0.0, 0.0], [0.0, 12.012, 0.0], [0.0, 0.0, 35.309]], "sites_fractional": [["In", 0.977, 0.9953, 0.4262], ["In", 0.2923, 0.2791, 0.4253], ["In", 0.0287, 0.53, 0.4204], ["In", 0.2533, 0.7925, 0.4211], ["In", 0.4754, 0.9937, 0.4189], ["In", 0.7476, 0.2544, 0.4108], ["In", 0.5174, 0.5235, 0.4079], ["In", 0.734, 0.7756, 0.4277], ["P", 0.1381, 0.3809, 0.3835], ["As", 0.3759, 0.1372, 0.3771], ["P", 0.1112, 0.888, 0.381], ["As", 0.368, 0.6473, 0.3791], ["P", 0.6358, 0.3891, 0.3733], ["As", 0.8845, 0.1262, 0.3773], ["P", 0.6188, 0.8837, 0.381], ["As", 0.8747, 0.6448, 0.3869], ["In", 0.0165, 0.258, 0.3393], ["In", 0.2427, 0.0044, 0.3394], ["In", 0.0072, 0.7543, 0.3391], ["In", 0.25, 0.5051, 0.3387], ["In", 0.5103, 0.2549, 0.3371], ["In", 0.7474, 0.0029, 0.3388], ["In", 0.5086, 0.7553, 0.3375], ["In", 0.7624, 0.5164, 0.3376], ["P", 0.125, 0.125, 0.2977], ["As", 0.375, 0.375, 0.2977], ["P", 0.125, 0.625, 0.2977], ["As", 0.375, 0.875, 0.2977], ["P", 0.625, 0.125, 0.2977], ["As", 0.875, 0.375, 0.2977], ["P", 0.625, 0.625, 0.2977], ["As", 0.875, 0.875, 0.2977], ["In", 0.004, 0.0, 0.2551], ["In", 0.246, 0.25, 0.2551], ["In", 0.004, 0.5, 0.2551], ["In", 0.246, 0.75, 0.2551], ["In", 0.504, 0.0, 0.2551], ["In", 0.746, 0.25, 0.2551], ["In", 0.504, 0.5, 0.2551], ["In", 0.746, 0.75, 0.2551], ["P", 0.125, 0.375, 0.2126], ["As", 0.375, 0.125, 0.2126], ["P", 0.125, 0.875, 0.2126], ["As", 0.375, 0.625, 0.2126], ["P", 0.625, 0.375, 0.2126], ["As", 0.875, 0.125, 0.2126], ["P", 0.625, 0.875, 0.2126], ["As", 0.875, 0.625, 0.2126], ["In", 0.004, 0.25, 0.1701], ["In", 0.246, 0.0, 0.1701], ["In", 0.004, 0.75, 0.1701], ["In", 0.246, 0.5, 0.1701], ["In", 0.504, 0.25, 0.1701], ["In", 0.746, 0.0, 0.1701], ["In", 0.504, 0.75, 0.1701], ["In", 0.746, 0.5, 0.1701], ["P", 0.125, 0.125, 0.1276], ["As", 0.375, 0.375, 0.1276], ["P", 0.125, 0.625, 0.1276], ["As", 0.375, 0.875, 0.1276], ["P", 0.625, 0.125, 0.1276], ["As", 0.875, 0.375, 0.1276], ["P", 0.625, 0.625, 0.1276], ["As", 0.875, 0.875, 0.1276], ["In", 0.0122, 0.9939, 0.0841], ["In", 0.2488, 0.243, 0.084], ["In", 0.0021, 0.5015, 0.0857], ["In", 0.2581, 0.7387, 0.0875], ["In", 0.5086, 0.9944, 0.0859], ["In", 0.7604, 0.2377, 0.0851], ["In", 0.5067, 0.4965, 0.0865], ["In", 0.7529, 0.7449, 0.0838], ["P", 0.1254, 0.3774, 0.0432], ["As", 0.3737, 0.1043, 0.0414], ["P", 0.139, 0.8581, 0.0465], ["As", 0.3883, 0.6245, 0.0424], ["P", 0.6336, 0.3716, 0.0492], ["As", 0.8951, 0.1239, 0.0398], ["P", 0.6305, 0.8731, 0.0417], ["As", 0.8779, 0.6174, 0.0384], ["In", 0.9829, 0.2999, 0.9966], ["In", 0.2693, 0.9487, 0.9995], ["In", 0.0334, 0.7304, 0.0014], ["In", 0.2387, 0.5177, 0.0049], ["In", 0.5207, 0.2348, 0.0121], ["In", 0.7513, 0.0008, 0.0016], ["In", 0.5276, 0.7378, 0.9981], ["In", 0.731, 0.493, 0.9997], ["O", 0.5418, 0.1661, 0.6839], ["O", 0.1493, 0.6673, 0.4466], ["Tm", 0.1422, 0.5324, 0.9185], ["Tm", 0.0073, 0.8438, 0.6937], ["Tm", 0.7331, 0.4994, 0.6297], ["Si", 0.4157, 0.0613, 0.8061], ["Si", 0.3295, 0.3206, 0.9516], ["O", 0.5738, 0.5616, 0.6349], ["O", 0.1167, 0.3711, 0.875], ["Si", 0.061, 0.3859, 0.4907], ["O", 0.4916, 0.6646, 0.761], ["O", 0.3403, 0.3911, 0.5103], ["O", 0.27, 0.1568, 0.4656], ["O", 0.7419, 0.6282, 0.5091], ["Tm", 0.3673, 0.9994, 0.5055], ["O", 0.8642, 0.3797, 0.6702], ["O", 0.6421, 0.3116, 0.9351], ["O", 0.3511, 0.5951, 0.7105], ["O", 0.8987, 0.4056, 0.8863], ["O", 0.5581, 0.9965, 0.6408], ["Si", 0.1799, 0.753, 0.7628], ["O", 0.11, 0.0644, 0.808], ["Si", 0.3044, 0.8441, 0.5847], ["Si", 0.2055, 0.5895, 0.4793], ["Si", 0.9068, 0.8821, 0.5652], ["O", 0.8085, 0.3237, 0.9854], ["O", 0.7704, 0.5075, 0.7174], ["O", 0.2546, 0.4336, 0.9516], ["Si", 0.9028, 0.7008, 0.89], ["O", 0.9756, 0.3317, 0.8184], ["O", 0.7278, 0.073, 0.4901], ["O", 0.5145, 0.0402, 0.4737], ["O", 0.809, 0.7867, 0.5635], ["O", 0.1755, 0.6156, 0.5217], ["Si", 0.4121, 0.4683, 0.4827], ["Si", 0.663, 0.4314, 0.8314], ["O", 0.4382, 0.1294, 0.5454], ["O", 0.0112, 0.9871, 0.6627], ["O", 0.287, 0.952, 0.5577], ["Si", 0.9016, 0.2991, 0.6335], ["O", 0.7747, 0.4003, 0.8098], ["O", 0.3625, 0.0205, 0.7658], ["Si", 0.4295, 0.6978, 0.7222], ["Si", 0.2802, 0.5348, 0.745], ["Si", 0.5791, 0.8443, 0.5336], ["O", 0.7898, 0.9348, 0.9497], ["Si", 0.1712, 0.1353, 0.9405], ["Tm", 0.0299, 0.5876, 0.7373], ["O", 0.8186, 0.1761, 0.9328], ["O", 0.1837, 0.1422, 0.8946], ["O", 0.1799, 0.0129, 0.956], ["O", 0.7894, 0.3359, 0.6056], ["Si", 0.6105, 0.2055, 0.7208], ["O", 0.4706, 0.5398, 0.9027], ["O", 0.0103, 0.7515, 0.6421], ["O", 0.3914, 0.9693, 0.8385], ["O", 0.257, 0.2919, 0.5749], ["Si", 0.534, 0.6293, 0.802], ["O", 0.8481, 0.7535, 0.7956], ["O", 0.9056, 0.6864, 0.7096], ["Si", 0.9698, 0.7575, 0.8131], ["Si", 0.5465, 0.8955, 0.6117], ["O", 0.3786, 0.835, 0.9725], ["O", 0.1464, 0.4698, 0.4665], ["O", 0.6152, 0.6026, 0.9775], ["O", 0.2586, 0.5824, 0.8799], ["O", 0.0724, 0.3969, 0.534], ["O", 0.0122, 0.9412, 0.7465], ["O", 0.9631, 0.5981, 0.9143], ["O", 0.4088, 0.9714, 0.914], ["Si", 0.6237, 0.0026, 0.7657], ["O", 0.0088, 0.8867, 0.8205], ["Si", 0.8997, 0.4779, 0.9258], ["O", 0.9388, 0.5218, 0.7812], ["Si", 0.7802, 0.2752, 0.5623], ["Tm", 0.0827, 0.0074, 0.8633], ["O", 0.0951, 0.1065, 0.6048], ["O", 0.3793, 0.4189, 0.8501], ["O", 0.0221, 0.8124, 0.5683], ["O", 0.8817, 0.339, 0.7477], ["O", 0.0104, 0.3483, 0.6158], ["O", 0.2119, 0.9097, 0.8746], ["O", 0.1949, 0.8748, 0.7807], ["Tm", 0.5316, 0.3704, 0.8948], ["O", 0.0813, 0.2648, 0.4716], ["O", 0.6236, 0.6412, 0.444], ["O", 0.7271, 0.6573, 0.669], ["O", 0.7018, 0.2954, 0.7053], ["O", 0.7821, 0.3737, 0.5288], ["O", 0.518, 0.7174, 0.6887], ["Si", 0.9404, 0.1516, 0.9186], ["Si", 0.5317, 0.2274, 0.5448], ["O", 0.5964, 0.9278, 0.5699], ["O", 0.3119, 0.5072, 0.5702], ["O", 0.35, 0.4466, 0.7683], ["Si", 0.4382, 0.8449, 0.9305], ["O", 0.9614, 0.0189, 0.9133], ["O", 0.9034, 0.166, 0.6389], ["O", 0.3912, 0.0044, 0.6915], ["O", 0.1335, 0.742, 0.7201], ["O", 0.7278, 0.463, 0.4633], ["O", 0.3147, 0.7259, 0.5624], ["O", 0.9071, 0.9786, 0.5969], ["Tm", 0.637, 0.6226, 0.9165], ["O", 0.9708, 0.6848, 0.8508], ["O", 0.3706, 0.1858, 0.8187], ["O", 0.68, 0.8644, 0.5009], ["O", 0.8916, 0.2073, 0.5566], ["Tm", 0.2678, 0.2753, 0.8614], ["O", 0.6035, 0.7199, 0.55], ["O", 0.2471, 0.2199, 0.9648], ["Si", 0.9916, 0.3324, 0.8636], ["Si", 0.9837, 0.0574, 0.6264], ["O", 0.9862, 0.8743, 0.9751], ["Si", 0.3815, 0.5504, 0.8671], ["O", 0.5719, 0.2371, 0.4993], ["Si", 0.0856, 0.7587, 0.606], ["Si", 0.0813, 0.9547, 0.784], ["O", 0.7103, 0.7164, 0.7414], ["O", 0.4188, 0.4032, 0.4415], ["O", 0.1625, 0.1387, 0.5295], ["Si", 0.3431, 0.9132, 0.8765], ["O", 0.8354, 0.9066, 0.4525], ["O", 0.9959, 0.4248, 0.9524], ["O", 0.6204, 0.1553, 0.4289], ["O", 0.1422, 0.6269, 0.9718], ["O", 0.2591, 0.6485, 0.7727], ["Tm", 0.4574, 0.3407, 0.7942], ["O", 0.9416, 0.4393, 0.4742], ["O", 0.3713, 0.2875, 0.9093], ["Si", 0.7801, 0.6434, 0.7115], ["O", 0.5881, 0.3207, 0.839], ["O", 0.3626, 0.8159, 0.7288], ["O", 0.6633, 0.4924, 0.8715], ["O", 0.0608, 0.7067, 0.7842], ["O", 0.4163, 0.8621, 0.6089], ["Si", 0.7328, 0.6792, 0.5537], ["O", 0.6561, 0.2188, 0.5641], ["O", 0.6345, 0.7171, 0.811], ["Si", 0.2357, 0.6167, 0.5636], ["O", 0.1359, 0.6365, 0.593], ["O", 0.9682, 0.2006, 0.8768], ["O", 0.6599, 0.15, 0.9841], ["O", 0.3431, 0.9117, 0.4468], ["O", 0.3878, 0.7891, 0.8911], ["O", 0.5848, 0.5012, 0.7999], ["O", 0.3819, 0.127, 0.631], ["Tm", 0.0607, 0.255, 0.5691], ["Si", 0.5954, 0.6803, 0.654], ["Si", 0.8949, 0.4011, 0.7894], ["O", 0.5507, 0.0586, 0.7996], ["Si", 0.9154, 0.9064, 0.9388], ["O", 0.5325, 0.264, 0.7506], ["O", 0.0388, 0.1891, 0.9487], ["O", 0.4729, 0.3404, 0.5622], ["Si", 0.6136, 0.1319, 0.4741], ["Si", 0.8047, 0.3761, 0.7125], ["O", 0.7114, 0.9109, 0.7812], ["Tm", 0.2743, 0.1152, 0.5865], ["O", 0.1975, 0.8363, 0.6126], ["Si", 0.729, 0.2436, 0.9593], ["O", 0.4615, 0.857, 0.5148], ["O", 0.0782, 0.0439, 0.4674], ["Si", 0.723, 0.7767, 0.7826], ["O", 0.7622, 0.5813, 0.5818], ["O", 0.4335, 0.3414, 0.9782], ["Si", 0.1452, 0.1478, 0.4851], ["O", 0.5359, 0.5118, 0.4945], ["O", 0.8178, 0.267, 0.4624], ["O", 0.6116, 0.7862, 0.6267], ["O", 0.9474, 0.8199, 0.9052], ["Si", 0.816, 0.3811, 0.4848], ["O", 0.7804, 0.5113, 0.9416], ["O", 0.6782, 0.1004, 0.7403], ["O", 0.7729, 0.6979, 0.8904], ["O", 0.3392, 0.5813, 0.4734], ["Si", 0.41, 0.9437, 0.7313], ["Si", 0.6561, 0.5648, 0.4814], ["O", 0.165, 0.4889, 0.7291], ["Si", 0.342, 0.3799, 0.5578], ["O", 0.5426, 0.9293, 0.7387], ["Si", 0.4654, 0.0772, 0.6612], ["Si", 0.7833, 0.9509, 0.4943], ["O", 0.4403, 0.6289, 0.8345], ["O", 0.8838, 0.9446, 0.5241], ["O", 0.5563, 0.7855, 0.9386]]}, "structure_after_r2scan": {"lattice_angstrom": [[12.012, 0.0, 0.0], [0.0, 12.012, 0.0], [0.0, 0.0, 35.309]], "sites_fractional": [["In", 0.9684, 0.9868, 0.4288], ["In", 0.2837, 0.2694, 0.4291], ["In", 0.026, 0.5263, 0.4215], ["In", 0.2475, 0.7832, 0.4224], ["In", 0.4709, 0.9869, 0.4205], ["In", 0.7387, 0.2459, 0.4138], ["In", 0.5112, 0.514, 0.4124], ["In", 0.7229, 0.7676, 0.4327], ["P", 0.1354, 0.3767, 0.3851], ["As", 0.3705, 0.1334, 0.3793], ["P", 0.1061, 0.8833, 0.3825], ["As", 0.3666, 0.6405, 0.3812], ["P", 0.63, 0.3834, 0.3756], ["As", 0.8801, 0.1223, 0.3797], ["P", 0.6161, 0.8764, 0.383], ["As", 0.8682, 0.6409, 0.3897], ["In", 0.012, 0.2538, 0.3405], ["In", 0.2392, 0.0011, 0.3406], ["In", 0.0014, 0.7491, 0.3403], ["In", 0.2474, 0.5015, 0.3396], ["In", 0.5049, 0.2499, 0.3382], ["In", 0.744, 0.9988, 0.3402], ["In", 0.505, 0.7505, 0.3386], ["In", 0.7576, 0.5118, 0.3394], ["P", 0.125, 0.125, 0.2977], ["As", 0.375, 0.375, 0.2977], ["P", 0.125, 0.625, 0.2977], ["As", 0.375, 0.875, 0.2977], ["P", 0.625, 0.125, 0.2977], ["As", 0.875, 0.375, 0.2977], ["P", 0.625, 0.625, 0.2977], ["As", 0.875, 0.875, 0.2977], ["In", 0.004, 0.0, 0.2551], ["In", 0.246, 0.25, 0.2551], ["In", 0.004, 0.5, 0.2551], ["In", 0.246, 0.75, 0.2551], ["In", 0.504, 0.0, 0.2551], ["In", 0.746, 0.25, 0.2551], ["In", 0.504, 0.5, 0.2551], ["In", 0.746, 0.75, 0.2551], ["P", 0.125, 0.375, 0.2126], ["As", 0.375, 0.125, 0.2126], ["P", 0.125, 0.875, 0.2126], ["As", 0.375, 0.625, 0.2126], ["P", 0.625, 0.375, 0.2126], ["As", 0.875, 0.125, 0.2126], ["P", 0.625, 0.875, 0.2126], ["As", 0.875, 0.625, 0.2126], ["In", 0.004, 0.25, 0.1701], ["In", 0.246, 0.0, 0.1701], ["In", 0.004, 0.75, 0.1701], ["In", 0.246, 0.5, 0.1701], ["In", 0.504, 0.25, 0.1701], ["In", 0.746, 0.0, 0.1701], ["In", 0.504, 0.75, 0.1701], ["In", 0.746, 0.5, 0.1701], ["P", 0.125, 0.125, 0.1276], ["As", 0.375, 0.375, 0.1276], ["P", 0.125, 0.625, 0.1276], ["As", 0.375, 0.875, 0.1276], ["P", 0.625, 0.125, 0.1276], ["As", 0.875, 0.375, 0.1276], ["P", 0.625, 0.625, 0.1276], ["As", 0.875, 0.875, 0.1276], ["In", 0.0093, 0.9966, 0.084], ["In", 0.2465, 0.2448, 0.0831], ["In", 0.0002, 0.5031, 0.0853], ["In", 0.2549, 0.741, 0.087], ["In", 0.5053, 0.9976, 0.0858], ["In", 0.7567, 0.2397, 0.0848], ["In", 0.501, 0.5014, 0.0865], ["In", 0.753, 0.7435, 0.084], ["P", 0.1202, 0.3781, 0.0431], ["As", 0.3711, 0.1065, 0.0409], ["P", 0.1326, 0.8599, 0.0468], ["As", 0.3817, 0.6259, 0.0418], ["P", 0.6255, 0.3729, 0.0505], ["As", 0.8909, 0.1251, 0.0399], ["P", 0.6266, 0.8711, 0.044], ["As", 0.8728, 0.6163, 0.038], ["In", 0.9714, 0.3028, 0.9978], ["In", 0.2636, 0.9529, 0.0007], ["In", 0.0257, 0.7344, 0.0014], ["In", 0.2319, 0.5192, 0.0041], ["In", 0.5108, 0.2446, 0.0103], ["In", 0.7445, 0.9993, 0.0042], ["In", 0.5213, 0.7424, 0.999], ["In", 0.7202, 0.4934, 0.0008], ["O", 0.5324, 0.1602, 0.6838], ["O", 0.1432, 0.6611, 0.4493], ["Tm", 0.122, 0.5313, 0.9181], ["Tm", 0.9875, 0.8391, 0.6964], ["Tm", 0.6955, 0.4805, 0.6327], ["Si", 0.3934, 0.0532, 0.8081], ["Si", 0.3055, 0.319, 0.9547], ["O", 0.5423, 0.5583, 0.6361], ["O", 0.1004, 0.365, 0.8772], ["Si", 0.0465, 0.378, 0.4939], ["O", 0.4701, 0.6599, 0.763], ["O", 0.3277, 0.379, 0.5131], ["O", 0.2595, 0.1481, 0.4696], ["O", 0.7325, 0.6127, 0.5137], ["Tm", 0.3553, 0.9856, 0.5066], ["O", 0.8313, 0.3622, 0.6734], ["O", 0.6104, 0.3094, 0.9446], ["O", 0.3322, 0.5893, 0.7122], ["O", 0.8848, 0.4048, 0.887], ["O", 0.5473, 0.9891, 0.6419], ["Si", 0.1585, 0.7423, 0.7649], ["O", 0.0984, 0.0539, 0.8118], ["Si", 0.2935, 0.8314, 0.5871], ["Si", 0.1946, 0.5815, 0.4825], ["Si", 0.8933, 0.8677, 0.5692], ["O", 0.7951, 0.3216, 0.988], ["O", 0.763, 0.5019, 0.7227], ["O", 0.2315, 0.4316, 0.9512], ["Si", 0.8845, 0.699, 0.8914], ["O", 0.9597, 0.3229, 0.82], ["O", 0.7156, 0.0614, 0.4951], ["O", 0.506, 0.0274, 0.4762], ["O", 0.7974, 0.7704, 0.5682], ["O", 0.1649, 0.6077, 0.525], ["Si", 0.4014, 0.4575, 0.4863], ["Si", 0.6468, 0.4254, 0.8321], ["O", 0.4216, 0.1157, 0.5474], ["O", 0.9955, 0.9835, 0.6662], ["O", 0.2741, 0.9366, 0.5591], ["Si", 0.8754, 0.2863, 0.6364], ["O", 0.7608, 0.3988, 0.8115], ["O", 0.3417, 0.0137, 0.7675], ["Si", 0.4086, 0.6933, 0.7238], ["Si", 0.2612, 0.5275, 0.7464], ["Si", 0.5673, 0.8303, 0.5351], ["O", 0.7632, 0.9341, 0.9508], ["Si", 0.1471, 0.1321, 0.9437], ["Tm", 0.009, 0.5771, 0.7357], ["O", 0.7951, 0.1827, 0.9323], ["O", 0.1635, 0.1356, 0.8983], ["O", 0.155, 0.0122, 0.9616], ["O", 0.7649, 0.321, 0.6081], ["Si", 0.585, 0.1961, 0.724], ["O", 0.4531, 0.53, 0.905], ["O", 0.0005, 0.7429, 0.6457], ["O", 0.3618, 0.9625, 0.8403], ["O", 0.242, 0.2797, 0.5783], ["Si", 0.5146, 0.6218, 0.8033], ["O", 0.8266, 0.7447, 0.7995], ["O", 0.8811, 0.6868, 0.7117], ["Si", 0.951, 0.7498, 0.8146], ["Si", 0.5352, 0.8871, 0.6131], ["O", 0.371, 0.8367, 0.9748], ["O", 0.1294, 0.465, 0.4696], ["O", 0.605, 0.6045, 0.9793], ["O", 0.2432, 0.5766, 0.8808], ["O", 0.0626, 0.3888, 0.5371], ["O", 0.999, 0.9361, 0.7493], ["O", 0.9422, 0.5985, 0.9174], ["O", 0.3904, 0.9687, 0.9155], ["Si", 0.6028, 0.9945, 0.7692], ["O", 0.9908, 0.8786, 0.8225], ["Si", 0.8817, 0.4759, 0.9266], ["O", 0.9292, 0.5124, 0.7828], ["Si", 0.7614, 0.2608, 0.5647], ["Tm", 0.0596, 0.9984, 0.8662], ["O", 0.0754, 0.098, 0.6074], ["O", 0.364, 0.4076, 0.8534], ["O", 0.0109, 0.8022, 0.5719], ["O", 0.8651, 0.3272, 0.7502], ["O", 0.9849, 0.3392, 0.6205], ["O", 0.1887, 0.9028, 0.8813], ["O", 0.1778, 0.8618, 0.7842], ["Tm", 0.516, 0.361, 0.8959], ["O", 0.0715, 0.258, 0.4745], ["O", 0.6144, 0.6315, 0.4486], ["O", 0.6988, 0.6374, 0.6727], ["O", 0.6693, 0.3002, 0.7153], ["O", 0.7612, 0.3606, 0.532], ["O", 0.4971, 0.7153, 0.6905], ["Si", 0.9175, 0.1508, 0.92], ["Si", 0.5153, 0.2129, 0.547], ["O", 0.5846, 0.9156, 0.571], ["O", 0.2978, 0.4934, 0.5736], ["O", 0.3325, 0.4416, 0.7702], ["Si", 0.4244, 0.8432, 0.9316], ["O", 0.9368, 0.0178, 0.9164], ["O", 0.88, 0.1534, 0.6414], ["O", 0.3809, 0.9997, 0.6934], ["O", 0.1138, 0.732, 0.722], ["O", 0.7134, 0.4503, 0.4665], ["O", 0.3062, 0.7109, 0.5668], ["O", 0.8895, 0.9645, 0.6009], ["Tm", 0.619, 0.6176, 0.9171], ["O", 0.9563, 0.6804, 0.8534], ["O", 0.3518, 0.1778, 0.8219], ["O", 0.6701, 0.8493, 0.5025], ["O", 0.8762, 0.1982, 0.5598], ["Tm", 0.2507, 0.2646, 0.8649], ["O", 0.5911, 0.7074, 0.5528], ["O", 0.2208, 0.2197, 0.9679], ["Si", 0.9759, 0.3275, 0.865], ["Si", 0.9647, 0.0481, 0.6289], ["O", 0.9539, 0.8742, 0.9787], ["Si", 0.3653, 0.5404, 0.869], ["O", 0.5571, 0.2251, 0.5019], ["Si", 0.0752, 0.7482, 0.6093], ["Si", 0.0682, 0.9463, 0.7868], ["O", 0.6883, 0.7079, 0.7446], ["O", 0.4111, 0.3942, 0.445], ["O", 0.1463, 0.1306, 0.5329], ["Si", 0.32, 0.9076, 0.8792], ["O", 0.8261, 0.9005, 0.4557], ["O", 0.9774, 0.425, 0.9539], ["O", 0.6137, 0.1437, 0.4322], ["O", 0.1311, 0.6279, 0.9722], ["O", 0.2381, 0.6387, 0.7747], ["Tm", 0.4373, 0.3324, 0.7959], ["O", 0.9251, 0.4264, 0.479], ["O", 0.3563, 0.2797, 0.9143], ["Si", 0.7587, 0.6369, 0.7142], ["O", 0.5738, 0.313, 0.8398], ["O", 0.3415, 0.811, 0.7307], ["O", 0.6451, 0.4841, 0.8729], ["O", 0.0382, 0.6977, 0.7851], ["O", 0.4048, 0.8539, 0.6114], ["Si", 0.7193, 0.6649, 0.5578], ["O", 0.639, 0.2006, 0.5666], ["O", 0.6135, 0.7101, 0.8138], ["Si", 0.2238, 0.6045, 0.5672], ["O", 0.1242, 0.6251, 0.5966], ["O", 0.9498, 0.1969, 0.8785], ["O", 0.6512, 0.1463, 0.9885], ["O", 0.336, 0.9046, 0.4474], ["O", 0.3693, 0.785, 0.8936], ["O", 0.5669, 0.4938, 0.8009], ["O", 0.3693, 0.1174, 0.632], ["Tm", 0.045, 0.25, 0.5734], ["Si", 0.5721, 0.6739, 0.6558], ["Si", 0.881, 0.3936, 0.7909], ["O", 0.5291, 0.0462, 0.8038], ["Si", 0.8894, 0.905, 0.9407], ["O", 0.4929, 0.2376, 0.7525], ["O", 0.0151, 0.1863, 0.9507], ["O", 0.4582, 0.3259, 0.5653], ["Si", 0.6038, 0.1203, 0.4773], ["Si", 0.7828, 0.3678, 0.7169], ["O", 0.6925, 0.904, 0.7846], ["Tm", 0.257, 0.1007, 0.5882], ["O", 0.1874, 0.8254, 0.6155], ["Si", 0.7125, 0.2429, 0.9628], ["O", 0.4499, 0.8422, 0.5162], ["O", 0.0687, 0.0354, 0.4702], ["Si", 0.7026, 0.7695, 0.7855], ["O", 0.7397, 0.5666, 0.5868], ["O", 0.3956, 0.3485, 0.9862], ["Si", 0.1332, 0.1403, 0.4883], ["O", 0.5243, 0.5017, 0.4989], ["O", 0.8031, 0.253, 0.4664], ["O", 0.6007, 0.7793, 0.6295], ["O", 0.9261, 0.8184, 0.9077], ["Si", 0.801, 0.368, 0.4884], ["O", 0.7603, 0.5033, 0.9419], ["O", 0.656, 0.0938, 0.744], ["O", 0.7547, 0.6941, 0.8911], ["O", 0.3278, 0.5695, 0.4768], ["Si", 0.3918, 0.9374, 0.7332], ["Si", 0.6453, 0.5527, 0.4857], ["O", 0.1472, 0.4797, 0.7303], ["Si", 0.3273, 0.3665, 0.5607], ["O", 0.5227, 0.9194, 0.7427], ["Si", 0.4541, 0.0697, 0.6621], ["Si", 0.7723, 0.9397, 0.4977], ["O", 0.4238, 0.6185, 0.8367], ["O", 0.8705, 0.9292, 0.528], ["O", 0.5429, 0.7837, 0.9389]]}, "definitions": "The barrier for holes is the channel's valence edge less the insulator's, and that for electrons is the insulator's conduction edge less the channel's. By our own rule, the glass's valence edge passes over one filled level for every 20 anions, which in oxides usually puts it 0.2 to 0.7 eV under the highest, and with nitrogen can put it further. Its conduction edge passes over up to as many empty levels that are spread over fewer than ten atoms.", "run_times": ["r²SCAN and HSE06 on the channel's crystal in our DFT code (8 atoms): 118 s on 16 vCPUs (AMD EPYC).", "melt, quench and vibrations of the glass with PET-MAD, 6 runs (116 atoms): 1,670 to 2,416 s each on 4 vCPUs (AMD EPYC, Intel Xeon).", "r²SCAN relaxation of the glass in our DFT code, 6 runs (116 atoms): 146 to 759 s each on 16 vCPUs (AMD EPYC, Intel Xeon).", "levels of the glass in our DFT code, once with HSE06 and twice with dielectric-dependent PBE0, 6 runs (116 atoms): 254 to 1,258 s each on 16 vCPUs (AMD EPYC, Intel Xeon).", "melt and quench of the insulator on the channel with PET-MAD, 10 runs (274 atoms): 614 to 1,724 s each on 16 vCPUs (AMD EPYC, Intel Xeon).", "r²SCAN relaxation of the stack in our DFT code, 10 runs (274 atoms): 317 to 895 s each on 16 vCPUs (AMD EPYC, Intel Xeon)."]}